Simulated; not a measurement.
{"formula": "Mn4Zn5", "space_group": "I4/mmm", "property": "magnetic moments under pressure", "method": {"name": "r²SCAN, from cells of slightly less and more volume with the shape and atoms relaxed, at 0 K", "program": "dft", "known_error": "In our tests of r²SCAN on three strongly magnetic metals, the net moment's fall with pressure was within 12% of the measured one in two of them, but three times too small in YFe₂, and in 29 crystals whose d ln m/d ln V was 1 or more, another meta-GGA found no magnetic order in half, and typically differed by a factor of two in the rest."}, "notes": ["r²SCAN can give V, Cr or Mn moments that are too large, or that the real metal lacks, and may then make it far too soft. In one test, on ten metals in which a third or more of the atoms were of those elements and had at least 1 μB, three bulk moduli were 24 to 43% below the measured ones, and the rest within 18%.", "The remaining notes are on the crystal's structure and ground state.", "r²SCAN can give a metal moments that are too large, or that the real one lacks, and can choose the wrong order.", "r²SCAN's large moments on Mn made several metals' volumes over 5% too large in our tests."], "values": {"log_moment_slope_with_log_volume": 0.69, "hydrostatic_bulk_modulus_GPa": 88.2}, "structure": {"cell": {"a": 8.143, "c": 3.826}, "sites": [["Mn", "8i", 0.331, 0, 0], ["Zn", "2a", 0, 0, 0], ["Zn", "8h", 0.3348, 0.3348, 0]], "relaxed_in": "r²SCAN", "starting_structure": "a calculated one from the Alexandria database"}, "ground_state": {"method": "r²SCAN", "program": "dft", "energy_above_hull_meV_per_atom": 20, "magnetic_order": "antiferromagnetic"}, "notes_on_the_results": {"notes": ["With 2% less and more volume (steps of 0.02 in ln V), and the shape and atoms relaxed, in the same magnetic order, the pressure changes by +1.84 and −1.69 GPa, which is a bulk modulus of 88.2 GPa. Each 1% of volume changes a by 0.33% and c by 0.34%.", "The integral of the spin density's size, which is 1.81 μB per atom, changes by −1.40% when squeezed and by +1.34% when stretched, so d ln m/d ln V is 0.69."]}, "run_times": {"this_property": ["r²SCAN relaxation in a fixed cell, 7 runs (9 atoms, 648 k-points, spin-polarised): from 8 s (1 step) to 45 s (3 steps) on 16 vCPUs, summing to 2.8 min."]}}